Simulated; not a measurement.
{"formula": "MgPt5As", "space_group": "P4/mmm", "property": "phonon-limited electrical resistivity", "method": {"name": "Harmonic phonons and their coupling to the electrons by linear response in PBEsol, with spin–orbit coupling, and then the Boltzmann equation, whose result our own script scales to the converged plasma energy", "program": "dft", "known_error": "In our tests on 16 heavy metals it gave 0.6 to 1.3 times the measured resistivities, and typically 0.85 times."}, "notes": ["The mesh of phonons stands for a supercell 12 Å wide. The electrons' smearing of 0.4 eV, with which the phonons were calculated, can hide a weak charge-density wave. For the sums over the Fermi surface, the phonons and their coupling were interpolated onto a much denser mesh.", "The resistivity that is given without an axis is the inverse of the conductivity's mean over directions, the mean free path is a mean too, and the plasma energy a root mean square.", "The mean free path isn't scaled to the converged plasma energy, and its convergence with the mesh for the Fermi surface wasn't checked. With an eighth of the points on the mesh for the Fermi surface, the resistivity comes out within 1%, and the wire's differs by under 1%. The full mesh's density of states is within 3% of the converged one. The phonons' own mesh wasn't refined. At q = (0.5, 0, 0), q = (0.5, 0, 0.5), q = (0.5, 0.5, 0) and q = (0.5, 0.5, 0.5) in the reciprocal axes of the cell that is given, where a distortion would double the primitive cell, the phonons are merely interpolated, so an instability there could be missed.", "In our tests on 19 superconductors, which were without spin–orbit coupling, λ in PBEsol missed the value inferred from experiment by a factor of 1.4 on average.", "It's in PBEsol since we don't run r²SCAN's linear response with spin–orbit coupling."], "caution": "Some of these results are doubtful; see the notes after them.", "values": {"resistivity_300K_microohm_cm": 22, "resistivity_by_axis_300K_microohm_cm": {"a": 21, "c": 23}, "resistivity_rise_300K_percent_per_K": 0.35, "resistivity_77K_microohm_cm": 4.2, "resistivity_of_8nm_wire_along_best_of_three_axes_300K_microohm_cm": 40, "current_weighted_mean_free_path_300K_nm": 10, "drude_lifetime_300K_fs": 16, "electronic_thermal_conductivity_by_wiedemann_franz_300K_W_per_m_K": 34, "plasma_energy_eV": 3.7, "plasma_energy_by_axis_eV": {"a": 3.8, "c": 3.6}, "root_mean_square_fermi_speed_1e6_m_per_s": 0.42, "states_of_both_spins_at_fermi_level_per_eV_per_atom": 0.46, "electron_phonon_coupling_lambda": 0.24, "transport_electron_phonon_coupling": 0.26, "phonon_energy_below_which_half_of_the_transport_coupling_lies_meV": 12, "phonon_energy_below_which_half_of_the_resistivity_at_77K_lies_meV": 11}, "structure": {"cell": {"a": 3.948, "c": 7.126}, "sites": [["Mg", "1a", 0, 0, 0], ["Pt", "1c", 0.5, 0.5, 0], ["Pt", "4i", 0, 0.5, 0.2793], ["As", "1d", 0.5, 0.5, 0.5]], "relaxed_in": "r²SCAN", "starting_structure": "a calculated one from the Materials Project"}, "ground_state": {"method": "r²SCAN", "program": "dft", "energy_above_hull_meV_per_atom": 0, "magnetic_order": "none"}, "notes_on_the_results": {"notes": ["The values aren't for the structure given, but for the one to which it relaxes again in PBEsol without spin–orbit coupling, where its volume is 1.4% smaller.", "In μΩ cm, the resistivity is 1207 times the transport coupling, λ_tr, over the square of the plasma energy in eV, times 0.98 for how fully 300 K excites the phonons, and times 0.97 for the rest: the current favours the states that scatter least, and the bands change within kT of the Fermi level. The rise with temperature and the value at 77 K are by Ziman's formula, which at 77 K lay 10 to 80% above the full Boltzmann equation in our tests.", "The wire is a square one along a, the best of three directions at right angles, whose walls scatter every electron diffusely. Wires in other directions may differ: in our two tests on cubic metals, they gave up to 7% more in NiAl, and about twice as much in ReO₃."]}, "run_times": {"this_property": ["PBEsol single point, 2 runs (7 atoms): 6 s (96 k-points) and 10 s (810 k-points) on 4 vCPUs (AMD EPYC).", "PBEsol relaxation (7 atoms, 384 k-points, 5 steps): 11 s on 4 vCPUs (AMD EPYC).", "PBEsol+SOC DFPT electron–phonon coupling with its ground state, Boltzmann resistivity and Eliashberg equations (7 atoms, 486 k-points, 18-point q-mesh, 9,216-point fine k- and q-mesh): 18 min on 60 vCPUs (Intel Xeon).", "Together these used 18 vCPU-hours."]}}